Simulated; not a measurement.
{"formula": "C15H14Br2N2O3", "space_group": "P-1", "property": "relaxed structure and formation energy", "method": {"name": "r²SCAN+rVV10", "program": "dft", "known_error": "On molecular and organic crystals with hydrogen in our tests, none with a Hubbard U, it put 14 formation energies 0.1 eV per atom below their measured enthalpies, and made volumes 5% too small, on average. Its competing phases and elements may have used any of our builds. Put on one zero, their energies agreed within 0.13 meV per atom in nine of ten, but about one magnetic run in fifty ended in another state."}, "notes": ["The hull is built from a list of measured and predicted phases of these elements, in the same method. Most of those were relaxed by a learned potential and then loosely by DFT, which in a few left the potential's cell as it was.", "The formation energy leaves out zero-point energy, which matters with so much hydrogen, and in our tests those of compounds rich in N–H bonds lay 0.06 to 0.19 eV per atom below their measured enthalpies.", "The cohesive energy is relative to free atoms, and not to free molecules.", "An organic compound can lie far above the hull and still keep, since its bonds change only over high barriers.", "The groups are judged by their atoms' distances, and leave out bonds to metals.", "A label such as C1 counts that element's sites, in the structure's order.", "The formation energy is relative to graphite, H₂ molecules, O₂ molecules, N₂ molecules and solid Br₂.", "Our list of phases has no other structure of this formula, so none was compared.", "In a crystal of molecules, the gap in r²SCAN+rVV10 was typically 35 to 45% narrower than by G₀W₀ in our tests."], "caution": "Some of these results are doubtful; see the notes after them.", "values": {"formation_energy_eV_per_atom": -0.159, "energy_above_hull_meV_per_atom": 307, "cohesive_energy_eV_per_atom": 4.87, "band_gap_eV": 2.54, "gap_is_direct": false, "least_direct_gap_eV": 2.57, "density_g_per_cm3": 1.88, "volume_Å3_per_atom": 10.57, "magnetic_order": "none", "covalent_groups_of_non_metals_per_formula_unit": {"CH4O": 1, "C14H10Br2N2O2": 1}, "dimensions_of_bonding": 0, "is_polar": false, "nearest_neighbours_Å": {"H–O": 0.97, "H–N": 1.03, "C–H": 1.08, "C–O": 1.23, "C–N": 1.29, "C–C": 1.38, "C–Br": 1.9}, "neighbours": {"C1": "3 H (2 at 1.09 and 1 at 1.10 Å) and 1 O at 1.42 Å", "C2, C3, C4, C5, C13, C14 and C15": "1 H at 1.08 Å and 2 C at 1.38 to 1.40 Å (C–C–C 119 to 121°)", "C6": "1 O at 1.23 Å, 1 N at 1.36 Å and 1 C at 1.48 Å", "C7 and C11": "3 C at 1.40 to 1.48 Å", "C8": "1 H at 1.09 Å, 1 N at 1.29 Å and 1 C at 1.44 Å (N–C–C 119°)", "C9 and C10": "2 C at 1.38 to 1.40 Å (122° apart) and 1 Br at 1.90 Å", "C12": "1 O at 1.34 Å and 2 C at 1.40 and 1.42 Å", "H1, H3, H4, H5, H6, H7, H8, H9, H11, H12 and H14": "1 C at 1.08 to 1.10 Å", "H2": "1 O at 0.97 Å, facing 1 O at 1.94 Å (O–H···O 144°)", "H10": "1 O at 1.01 Å, facing 1 N at 1.64 Å (O–H···N 148°)", "H13": "1 N at 1.03 Å, facing 1 O at 1.85 Å (N–H···O 165°)", "O1 and O3": "1 H at 0.97 to 1.01 Å and 1 C at 1.34 to 1.42 Å", "O2": "1 C at 1.23 Å", "N1": "1 C at 1.29 Å and 1 N at 1.35 Å (C–N–N 120°)", "N2": "1 H at 1.03 Å, 1 N at 1.35 Å and 1 C at 1.36 Å (N–N–C 116°)", "Br1 and Br2": "1 C at 1.90 Å"}, "lowest_mixture_of_other_formulas": [{"formula": "C", "share_of_atoms": 0.417}, {"formula": "NH4Br", "space_group": "P-43m", "share_of_atoms": 0.333, "formation_energy_eV_per_atom": -0.6, "structure_is_from": "the Materials Project"}, {"formula": "H2O", "space_group": "R-3", "share_of_atoms": 0.25, "formation_energy_eV_per_atom": -1.067, "structure_is_from": "the Materials Project"}], "energy_above_that_mixture_meV_per_atom": 307}, "structure": {"cell": {"a": 7.132, "b": 8.21, "c": 13.499, "alpha": 96.95, "beta": 102.2, "gamma": 95.25}, "sites": [["C", "2i", 0.0649, 0.27, 0.2124], ["C", "2i", 0.187, 0.2391, 0.9072], ["C", "2i", 0.1845, 0.3329, 0.8283], ["C", "2i", 0.2238, 0.099, 0.5697], ["C", "2i", 0.2409, 0.1851, 0.4896], ["C", "2i", 0.3476, 0.1174, 0.0546], ["C", "2i", 0.3614, 0.2202, 0.9729], ["C", "2i", 0.3604, -0.0126, 0.7256], ["C", "2i", 0.3592, 0.4061, 0.815], ["C", "2i", 0.4165, 0.7597, 0.4423], ["C", "2i", 0.3859, 0.0792, 0.644], ["C", "2i", 0.4286, 0.8475, 0.3609], ["C", "2i", 0.4222, 0.2558, 0.4834], ["C", "2i", 0.4655, 0.6131, 0.1222], ["C", "2i", 0.4648, 0.7054, 0.0425], ["H", "2i", -0.006, 0.6519, 0.7334], ["H", "2i", 0.0401, 0.8755, 0.9173], ["H", "2i", 0.1741, 0.3464, 0.1867], ["H", "2i", 0.0528, 0.1787, 0.9183], ["H", "2i", 0.0494, 0.345, 0.7768], ["H", "2i", 0.0831, 0.0482, 0.5777], ["H", "2i", 0.1355, 0.1743, 0.2507], ["H", "2i", 0.1144, 0.2017, 0.433], ["H", "2i", 0.2147, 0.9351, 0.7271], ["H", "2i", 0.312, 0.9239, 0.2389], ["H", "2i", 0.3308, 0.5577, 0.1352], ["H", "2i", 0.3266, 0.7189, 0.9941], ["H", "2i", 0.3526, 0.8365, 0.8746], ["H", "2i", 0.437, 0.3264, 0.4221], ["O", "2i", 0.0909, 0.8003, 0.8708], ["O", "2i", 0.1936, 0.0392, 0.0582], ["O", "2i", 0.2696, 0.8582, 0.2902], ["N", "2i", 0.4905, 0.0278, 0.2047], ["N", "2i", 0.4889, 0.8869, 0.8724], ["Br", "2i", 0.1715, 0.6542, 0.4473], ["Br", "2i", 0.3551, 0.5308, 0.7053]], "relaxed_in": "r²SCAN+rVV10", "before_relaxation": {"source": "a measured one from the Crystallography Open Database", "space_group": "P-1", "cell": {"a": 7.275, "b": 9.079, "c": 12.861, "alpha": 99.46, "beta": 100.4, "gamma": 99.5}, "sites": [["C", "2i", 0.0312, 0.3147, 0.2112], ["C", "2i", 0.2027, 0.2242, 0.9195], ["C", "2i", 0.2117, 0.3121, 0.8411], ["C", "2i", 0.243, 0.1065, 0.5655], ["C", "2i", 0.2602, 0.1867, 0.4846], ["C", "2i", 0.3447, 0.1149, 0.0703], ["C", "2i", 0.3694, 0.211, 0.9878], ["C", "2i", 0.3761, 0.0016, 0.7201], ["C", "2i", 0.3871, 0.3862, 0.8318], ["C", "2i", 0.4018, 0.7575, 0.4523], ["C", "2i", 0.4028, 0.0896, 0.6378], ["C", "2i", 0.4146, 0.8389, 0.3711], ["C", "2i", 0.4386, 0.2551, 0.4752], ["C", "2i", 0.4457, 0.6275, 0.103], ["C", "2i", 0.4551, 0.7156, 0.0249], ["H", "2i", 0.0272, 0.6428, 0.7307], ["H", "2i", 0.0388, 0.8665, 0.8902], ["H", "2i", 0.0655, 0.393, 0.1701], ["H", "2i", 0.0824, 0.1727, 0.9267], ["H", "2i", 0.0984, 0.3209, 0.7945], ["H", "2i", 0.1194, 0.0614, 0.5723], ["H", "2i", 0.1462, 0.2806, 0.2424], ["H", "2i", 0.1497, 0.1949, 0.4356], ["H", "2i", 0.2514, 0.957, 0.7254], ["H", "2i", 0.2809, 0.8967, 0.2559], ["H", "2i", 0.3258, 0.577, 0.1116], ["H", "2i", 0.341, 0.7259, 0.98], ["H", "2i", 0.3796, 0.862, 0.8705], ["H", "2i", 0.4519, 0.3104, 0.4195], ["O", "2i", 0.0985, 0.8092, 0.8574], ["O", "2i", 0.1872, 0.0537, 0.0787], ["O", "2i", 0.2524, 0.8474, 0.3026], ["N", "2i", 0.4776, 0.0155, 0.2145], ["N", "2i", 0.4944, 0.9018, 0.8636], ["Br", "2i", 0.1571, 0.6585, 0.4637], ["Br", "2i", 0.3982, 0.5091, 0.7267]]}}, "measured": ["The calculation began from the structure of COD 8104819 (Xu et al., Zeitschrift für Kristallographie - New Crystal Structures, 2021, doi:10.1515/ncrs-2020-0540)."], "notes_on_the_results": {"notes": ["DFT reaches this structure both by itself and after a learned potential has taken the relaxation's first steps. No distortion of lower symmetry was looked for, except any that an order of spins or orbitals brings, so the crystal may be unstable against one.", "The crystal's relaxation moved far from the starting structure.", "Its volume ends 6% smaller and its cell's b ends 10% shorter than in the measured structure from which it began. The calculation leaves out thermal and zero-point expansion.", "The strongest bonds, judged by their lengths, form separate C₁₄H₁₀O₂N₂Br₂ and CH₄O groups, and the shortest contact between those is H–O at 1.85 Å. Between atoms other than H it is O–O at 2.79 Å.", "No moments survive from a start with parallel spins.", "The band gap is indirect, from Γ to the zone-boundary point k = (0.5, 0, 0). The least direct gap lies at Γ. Here k is in the reciprocal axes of the conventional cell."]}, "run_times": {"relaxation_and_ground_state": ["The learned potential PET-MAD, first guess at the structure, which DFT may not use (72 atoms): 31 s on 4 vCPUs (Intel Xeon).", "r²SCAN+rVV10 single point, 2 runs (72 atoms, spin-polarised): 22 s (12 k-points) and 22 s (18 k-points) on 16 vCPUs (Intel Xeon).", "r²SCAN+rVV10 relaxation, 5 runs (72 atoms): from 15 s (18 k-points, 2 steps) to 75 s (12 k-points, 22 steps) on 16 vCPUs (Intel Xeon), summing to 4.2 min.", "r²SCAN+rVV10 single point with band energies, 2 runs (72 atoms, 18 k-points): 50 s (bands at 89 k-points) and 54 s (bands at 29 k-points) on 16 vCPUs (Intel Xeon).", "Together these used 1.8 vCPU-hours."]}}